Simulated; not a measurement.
{"formula": "Pb2TiF8", "space_group": "C2/m", "property": "relaxed structure and formation energy", "method": {"name": "r²SCAN", "program": "dft", "known_error": "On oxides and halides in our tests, it missed measured formation enthalpies by 0.07 eV per atom and volumes by 1% on average. Its competing phases and elements may have used any of our builds. Put on one zero, their energies agreed within 0.13 meV per atom in nine of ten, but about one magnetic run in fifty ended in another state."}, "notes": ["A learned potential took the relaxation's first steps, and DFT finished it. No distortion of lower symmetry was looked for, except any that an order of spins or orbitals brings, so the crystal may be unstable against one.", "The values with spin–orbit coupling rest on a further run, with no atom moved. All the others leave it out. In our tests on four compounds of Pb, formation energies lay 0.12 eV per atom below measured enthalpies on average without the coupling, and 0.03 below with it.", "The hull is built from a list of measured and predicted phases of these elements, in the same method. Most of those were relaxed by a learned potential and then loosely by DFT, which in a few left the potential's cell as it was.", "In our tests the cohesive energies of 22 transition metals missed by 0.4 eV per atom on average, and a compound carries its elements' errors in proportion.", "Without spin–orbit coupling, which lowers free atoms of Tl, Pb, Bi and Po, the cohesive energy is too high.", "A label such as F1 counts that element's sites, in the structure's order.", "The formation energy is relative to fcc Pb, ω-Ti (lower in r²SCAN than its usual form) and F₂ molecules.", "Our list of phases has no other structure of this formula, so none was compared.", "The gap of a halide in r²SCAN is typically 25 to 35% too narrow, by our tests."], "values": {"formation_energy_eV_per_atom": -3.096, "energy_above_hull_meV_per_atom": 0, "cohesive_energy_eV_per_atom": 4.67, "band_gap_eV": 3.51, "gap_is_direct": true, "least_direct_gap_eV": 3.51, "density_g_per_cm3": 5.8, "volume_Å3_per_atom": 15.99, "magnetic_order": "none", "formation_energy_with_spin_orbit_eV_per_atom": -3.025, "band_gap_with_spin_orbit_eV": 3.5, "least_direct_gap_with_spin_orbit_eV": 3.5, "dimensions_of_bonding": 3, "is_polar": false, "nearest_neighbours_Å": {"Ti–F": 1.84, "Pb–F": 2.36}, "neighbours": {"Pb": "8 F at 2.36 to 2.86 Å", "Ti": "6 F (2 at 1.84 and 4 at 1.90 Å) [TiF₆ octahedron]", "F1": "1 Ti at 1.84 Å and 1 Pb at 2.58 Å (Ti–F–Pb 160°)", "F2": "3 Pb (1 at 2.36, 1 at 2.40 and 1 at 2.59 Å)", "F3": "1 Ti at 1.90 Å and 2 Pb at 2.51 and 2.86 Å"}, "shortest_distances_of_other_pairs_Å": {"Pb–Pb": 3.82, "Pb–Ti": 3.87}, "lowest_mixture_of_other_formulas": [{"formula": "PbTiF6", "space_group": "R-3m", "share_of_atoms": 0.727, "formation_energy_eV_per_atom": -3.284, "structure_is_by_analogy": true}, {"formula": "PbF2", "space_group": "Fm-3m", "share_of_atoms": 0.273, "formation_energy_eV_per_atom": -2.557, "structure_is_from": "the Materials Project"}], "energy_above_that_mixture_meV_per_atom": -10}, "structure": {"cell": {"a": 10.327, "b": 7.559, "c": 4.768, "beta": 109.07}, "sites": [["Pb", "4i", 0.3416, 0, 0.6532], ["Ti", "2a", 0, 0, 0], ["F", "4i", 0.1171, 0, 0.7805], ["F", "4i", 0.417, 0, 0.1854], ["F", "8j", 0.1119, 0.176, 0.2459]], "relaxed_in": "r²SCAN", "before_relaxation": {"source": "a calculated one from the Alexandria database", "space_group": "C2/m", "cell": {"a": 10.408, "b": 7.665, "c": 4.841, "beta": 109}, "sites": [["Pb", "4i", 0.3424, 0, 0.6562], ["Ti", "2a", 0, 0, 0], ["F", "4i", 0.1171, 0, 0.7809], ["F", "4i", 0.4155, 0, 0.1878], ["F", "8j", 0.1128, 0.1753, 0.245]]}}, "notes_on_the_results": {"notes": ["Through its 8 F, Pb shares edges with 4 Pb and 1 Ti, and corners with 2 Pb and 3 Ti. Through its 6 F, Ti shares edges with 2 Pb, and corners with 6 Pb.", "The relaxed crystal is itself among the listed phases, one from Alexandria.", "No moments survive from a start with parallel spins.", "The band gap is direct, at the zone-boundary point k = (1, 0, −0.5). Here k is in the reciprocal axes of the conventional cell."]}, "run_times": {"relaxation_and_ground_state": ["The learned potential PET-MAD, first guess at the structure, which DFT may not use (11 atoms): 18 s on 4 vCPUs (AMD EPYC).", "r²SCAN single point, 2 runs (11 atoms): 6 s (32 k-points) and 10 s (60 k-points, spin-polarised) on 4 vCPUs (Intel Xeon).", "r²SCAN relaxation (11 atoms, 60 k-points, 7 steps): 14 s on 4 vCPUs (Intel Xeon).", "r²SCAN relaxation (11 atoms, 224 k-points, 2 steps): 12 s on 16 vCPUs (Intel Xeon).", "r²SCAN single point with band energies, 2 runs (11 atoms, 60 k-points): 8 s (bands at 5 k-points) and 18 s (bands at 91 k-points) on 4 vCPUs (Intel Xeon).", "r²SCAN+SOC single point with band energies (11 atoms, 32 k-points, bands at 9 k-points): 6 s on 16 vCPUs (Intel Xeon).", "Together these used 9.7 vCPU-minutes."]}}